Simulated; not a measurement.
{"formula": "Na3WF7", "space_group": "Cm", "property": "effective masses", "method": {"name": "r²SCAN+U without spin–orbit coupling or phonons, as the bare bands' conductivity masses, averaged over each edge's carriers at 300 K", "program": "The DFT code and BoltzTraP2 26.3.1"}, "notes": ["A carrier's mass is the harmonic mean over directions.", "The distance to the next band is the least at one k-point, among the states within 0.1 eV of the edge.", "A density-of-states mass is that of one band with both spins which would hold as many carriers.", "Spin–orbit coupling on its heavy atoms can change the masses markedly.", "The moments are held in their order, which a real crystal may have lost at 300 K. Another order, even of nearly the same energy, can halve or double a heavy mass.", "Values are capped at 50 mₑ. A heavier mass is only rough, and the interpolation's noise can make it far too light.", "These masses can depend strongly on the U, and with the same U two codes differed by a quarter in one of our tests. Real carriers in such a crystal may hop as small polarons, which are left out.", "Coordinates of k are in the reciprocal axes of the conventional cell.", "The remaining notes are on the crystal's structure and ground state.", "The gap in r²SCAN+U may be too narrow, but a U on Mo or W can also open a gap in a crystal that is really a metal.", "The magnetic orders were compared without spin–orbit coupling, which is strong on W, and can change which is lowest.", "r²SCAN+U can choose the wrong magnetic order, or give one to a crystal that really has none."], "caution": "Some of these results are doubtful; see the notes after them.", "structure": {"cell": {"a": 7.501, "b": 7.772, "c": 6.09, "beta": 124.03}, "sites": [["Na", "2a", 0, 0, 0], ["Na", "4b", 0.0264, 0.2718, 0.5683], ["W", "2a", 0.4753, 0, 0.0315], ["F", "2a", 0.1485, 0, 0.7601], ["F", "2a", 0.3575, 0, 0.2674], ["F", "2a", 0.6585, 0, 0.8812], ["F", "4b", 0.1766, 0.3318, 0.3098], ["F", "4b", 0.3952, 0.2304, 0.8357]], "relaxed_in": "r²SCAN+U (U = 3 eV on W)", "starting_structure": "a calculated one from the Alexandria database"}, "values": {"electron_mass_mₑ": 7.1, "electron_masses_by_direction_mₑ": {"at 7° from the normal to the bc plane": 5.3, "along b": 6.3, "at 7° from c": 14}, "electron_density_of_states_mass_mₑ": 4.6, "effective_density_of_conduction_states_at_300_K_per_cm3": 2.5e+20, "conduction_bottom_at": "zone-boundary point k = (1, 0, −0.5)", "distance_to_the_next_conduction_band_of_its_spin_eV": 0.14, "distance_to_the_conduction_bottom_of_the_other_spin_eV": 0.24, "hole_mass_mₑ": 38, "hole_masses_by_direction_mₑ": {"at 13° from c": 31, "along b": 32, "at 13° from the normal to the bc plane": "over 50"}, "hole_density_of_states_mass_mₑ": 23, "effective_density_of_valence_states_at_300_K_per_cm3": 2.8e+21, "valence_top_at": "near k = (0, 0.69, 0.5)", "distance_to_the_next_valence_band_of_its_spin_eV": 0.0, "distance_to_the_valence_top_of_the_other_spin_eV": 2.96}, "ground_state": {"method": "r²SCAN+U", "program": "dft", "energy_above_hull_meV_per_atom": 0, "magnetic_order": "ferromagnetic", "kind_of_order_is_decided_in_this_method": false}, "notes_on_the_results": {"notes": ["Holes, whose edge lies at a point near k = (0, 0.69, 0.5): 31.2 mₑ at 13° from c, 31.5 along b and 66 at 13° from the normal to the bc plane, with a harmonic mean of 38.0. Their density-of-states mass, that of one band with both spins which would hold as many carriers as all their valleys do, is 23.1 mₑ. At the edge's own wavevector, the next band of its spin lies 0.10 eV lower. Among the states within 0.1 eV of the edge, that vertical distance falls to zero. The other spin's edge lies about 2.96 eV lower.", "The remaining notes are on the crystal's structure and ground state.", "The magnetic order is undecided, since the lowest states are too close to rank with confidence.", "The gap depends on the order: in r²SCAN+U and on the same k-points, another state, with opposed spins and no net moment, has a gap that is 0.05 eV wider."], "on_the_method": {"known_error": "We have no test on magnets or on bands as narrow as its electrons' and holes', whose masses depend strongly on the functional and the U, and whose real carriers often hop as small polarons."}}, "run_times": {"this_property": ["r²SCAN+U single point with band energies, 6 runs (11 atoms, 294 k-points, spin-polarised): from 13 s (bands at 1 k-point) to 57 s (bands at 193 k-points) on 16 vCPUs, summing to 3.0 min.", "BoltzTraP2, band interpolation and Boltzmann transport (11 atoms, 5 bands, 422 irreducible k-points): 8 s on 4 vCPUs (Intel Xeon).", "Together these used 49 vCPU-minutes."]}}